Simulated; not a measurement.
{"formula": "CrCoIr2", "space_group": "Amm2", "property": "orbital make-up of the electronic states", "method": {"name": "r²SCAN, with Löwdin's projections of the states", "program": "our DFT code", "known_error": "In our tests on 61 crystals, our DFT code and VASP agreed within 0.05 eV on a centre and 1 point on a share nine times in ten, but another choice of orbitals often changes a share by 10 to 60% of itself, and typically moves a centre by 0.1 eV, or by 0.3 for an early metal's d and 0.7 for a metal's p."}, "notes": ["Our DFT code projects the states on free atoms' orbitals, made orthogonal by Löwdin's method, and our own script averages over energy, so counts and shares are approximate.", "A shell's centre is the mean energy of the middle 80% of its filled states, over all its element's atoms, and its marks are the means around their 10% and 90% points. Its count includes its share of the bonds, so a formally empty shell has one too.", "Energies are from the Fermi level, and states are counted down to −12 eV, or −17 for Cr 3d. A shell may have gaps between its marks, so its centre is a mean and needn't be a level. Weight in a distant band can pull a mark far out, and the centre too.", "Densities of states are of both spins, and are converged to about 5%, except beside narrow peaks and in dips. Those at the Fermi level are averaged over about 0.1 eV, so beside a steep edge they take in its tail.", "The rest of the states lies in shells that aren't named, such as most elements' outer s, or in no orbital, as between the atoms. Most metals' empty p shells aren't projected on, so their neighbours' counts and shares take in part of that weight.", "These states are calculated without spin–orbit coupling, which would split Ir 5d.", "The remaining notes are on the crystal's structure and ground state.", "r²SCAN puts the magnetic metals Cr, Fe and Co too low in energy beside many of their compounds, so one that has been made can seem unstable, most of all where that element is among its competing phases.", "r²SCAN can give a metal moments that are too large, or that the real one lacks, and can choose the wrong order."], "values": {"filled_shells": {"Cr 3d": {"electrons_per_atom": 5.0, "centre_eV": -2.58, "lower_mark_eV": -5.6, "upper_mark_eV": -0.7}, "Co 3d": {"electrons_per_atom": 7.7, "centre_eV": -2.88, "lower_mark_eV": -5.0, "upper_mark_eV": -0.9}, "Ir 5d": {"electrons_per_atom": 7.9, "centre_eV": -3.84, "lower_mark_eV": -6.3, "upper_mark_eV": -1.2}}, "states_at_the_fermi_level_per_eV_per_atom": 0.78, "mean_states_per_eV_per_atom_in_ranges_from_the_fermi_level": {"−1.5 to 0 eV": 0.97, "−0.3 to 0 eV": 0.74, "0 to 0.3 eV": 0.8, "0 to 1.5 eV": 1.04}, "shares_at_the_fermi_level_percent": {"Ir 5d": 37, "Co 3d": 30, "Cr 3d": 22, "the rest": 10}, "states_at_the_fermi_level_per_eV_per_atom_of_its_element": {"Cr 3d": 0.69, "Co 3d": 0.95, "Ir 5d": 0.58}}, "structure": {"cell": {"a": 4.236, "b": 5.344, "c": 9.286}, "sites": [["Cr", "2a", 0, 0, 0], ["Cr", "2b", 0.5, 0, 0.3337], ["Co", "4d", 0, 0.2511, 0.2495], ["Ir", "2a", 0, 0, 0.4968], ["Ir", "2b", 0.5, 0, 0.8354], ["Ir", "4e", 0.5, 0.2478, 0.0889]], "relaxed_in": "r²SCAN", "starting_structure": "a calculated one from the Open Quantum Materials Database"}, "ground_state": {"method": "r²SCAN", "program": "our DFT code", "energy_above_hull_meV_per_atom": 63, "magnetic_order": "ferrimagnetic"}, "notes_on_the_results": {"notes": ["Within 1.5 eV of the Fermi level the density of states, per eV and atom and averaged over about 0.1 eV, is highest (1.51) at +0.85 eV. It stays above half of that from −0.13 to +1.38 eV. Within 1.5 eV of the Fermi level it is lowest (0.59) at the upper end of that range.", "The remaining notes are on the crystal's structure and ground state.", "Another structure of this formula, one from OQMD in space group Pmmn, lies 12 meV per atom below the crystal."]}, "run_times": {"this_property": ["Our DFT code, r²SCAN single point with density of states (8 atoms, 576 k-points, 3,136-point k-mesh for the density of states, spin-polarised): 2.8 min on 16 vCPUs (Intel Xeon)."]}}